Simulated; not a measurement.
{"property": "XPS core-level shifts at a defect", "host": "β-Si₃N₄", "formula": "Si3N4", "space_group": "P6_3/m", "defect": "Se on a site of N", "symbol": "Se_N(+1)", "charge": 1, "series": ["Core-level shifts of the host's atoms around a guest on a site of N in β-Si₃N₄"], "method": "Every value is calculated by DFT, and not measured, in the plane-wave PAW program VASP 6.6.1. The cell has 168 sites, on a lattice from r²SCAN in our DFT code, with one mean-value k-point, a cutoff of 410 eV and the PAW files N, Se_GW and Si_GW. The start is the lowest state of this charge in an earlier search of many sites, shapes and spins, in r²SCAN and HSE06. Its relaxation is in the meta-GGA r²SCAN, as a closed shell. That state's bonds, charges and core levels are used to choose at most three atoms, within 5.5 Å of the defect. On that structure, r²SCAN, the screened hybrid HSE06 and the GGA PBEsol give each one's binding energy as the difference of two total energies (ΔSCF), without and with a whole core hole. Its electron leaves the cell, the valence electrons relax, and the atoms and the other core electrons are held. The hole has no spin, and there is no spin–orbit coupling. Such an energy holds a constant of the PAW file, so only its shift is given, from a reference in the same supercell. Our own code aligns each cell with the perfect one by its far atoms' core levels, and takes out the potential of a charged defect's images, as Kumagai and Oba's point charges (Phys. Rev. B 89, 195205) in the crystal's calculated static permittivity. Bader charges are from critic2, with the smooth valence density summed in the whole density's basins, so they can differ from all-electron ones. The warm-ups start from neutral atoms' density, which in a charged cell draws a harmless warning from VASP's mixer (BRMIX).", "definitions": "A positive shift is to a higher binding energy. It's that between two peaks of one sample, with one Fermi level, in the limit of few defects. A defect that moves the Fermi level also moves all the peaks together, which isn't counted. A charged defect's own potential is counted, with no screening by free carriers or by a nearby defect of the other sign. The initial-state part is from the Kohn–Sham core level in the ground state, and the screening part is the rest, which is negative where the electrons screen the hole better than at the reference. The final state is the one that an SCF with a closed shell reached, and there are no satellites, widths or intensities. Few atoms lie beside a dilute defect, so a shift doesn't show that its peak could be seen. A small v is a vacancy.", "lab_check": "This method missed its lab check, whose mark was a mean miss of 25%. On 36 shifts of a host's atom with one or two known bonds changed, r²SCAN's mean miss was 0.63 eV, or 56% of the measured shifts' mean size (59% in HSE06 and 52% in PBEsol). Of the 34 that were measured at 0.3 eV or more, it gave 33 the right sign and 1 almost no shift, but it gave the smaller shift of Si–H in silicon the wrong sign. All are lines of O, C, Si, Ge or As, so no metal's line was checked, and none was measured at a lone defect in a bulk crystal. They are of the same bond at a surface, at an interface or in a film, where its strain, screening and charge differ. Our shift was too large in 13 of the 14 where our defect was charged (mostly O–H), and too small in 15 of the 22 where it was neutral. On 6 shifts between two forms of a guest, mostly in heavily doped or implanted samples, r²SCAN's mean miss was 2.55 eV (89%), with every sign right. Most of that miss is from two shifts in SiO₂ between forms of opposite charge, which it made about 2.5 times too large.", "known_error": "In our tests in r²SCAN, a cell about twice as large moved 35 shifts at 16 charged defects by a mean 0.02 eV (1.5% of their mean size) and at most 0.08, and 12 shifts at 6 neutral ones by a mean 0.04 eV (6%) and at most 0.15, at a deep defect in silicon. A cutoff of 600 eV with harder PAW files for the light elements moved 20 shifts by a mean 0.01 eV (0.7%). Like atoms' core levels in the perfect cells differ by up to 0.04 eV, and mostly by under 0.01, so a shift of under 0.1 eV means little. Searching 47 defects again, with three times the random moves, found a state that was over 0.1 eV lower at 5 of their 154 stable charges (3%), all in oxides.", "notes": ["Se's own line isn't given, as this defect is the reference for Se's other forms in this crystal.", "In our tests on a few gas molecules, the frozen core of this PAW file for Si made Si 2p shifts about 10% larger than all-electron ΔSCF's in PySCF with bonds to F or Cl, and about 20% with bonds to O."], "lines": [{"line": "Si 2p", "atom": "Si4", "which": "the Si whose bonds the defect changes most, or one of several such, which is on or near a site of its own, 2.3 Å from the nearest part of the defect", "neighbours_in_r²SCAN": "4 N at 1.68 to 2.13 Å and 1 Se at 2.31 Å", "Bader_charge_in_r²SCAN_e": 3.01, "against": "the line of Si in the perfect crystal", "shift_eV": {"r²SCAN": 0.79, "HSE06": 0.85, "PBEsol": 0.77}, "agreement_between_methods": "The three methods agree on the sign. They span 0.08 eV, or 10% of their mean size.", "parts_in_r²SCAN_eV": {"initial_state": 1.07, "screening": -0.28}, "alignment_and_images_included_in_r²SCAN_eV": 0.5, "reference_sites_in_r²SCAN": [{"neighbours": "4 N at 1.73 to 1.74 Å", "Bader_charge_e": 3.08}]}, {"line": "N 1s", "atom": "N17", "which": "of the N at and around the defect, the one with the largest initial-state shift, which is on or near a site of its own, 4.4 Å from the nearest part of the defect", "neighbours_in_r²SCAN": "4 Si at 1.81 to 2.13 Å", "Bader_charge_in_r²SCAN_e": -2.32, "against": "the line of N on the same kind of site in the perfect crystal", "shift_eV": {"r²SCAN": 1.36, "HSE06": 1.39, "PBEsol": 1.32}, "shift_from_the_mean_line_of_all_its_sites_eV": {"r²SCAN": 1.46, "HSE06": 1.49, "PBEsol": 1.42}, "agreement_between_methods": "The three methods agree on the sign. They span 0.07 eV, or 5% of their mean size.", "parts_in_r²SCAN_eV": {"initial_state": 1.6, "screening": -0.24}, "alignment_and_images_included_in_r²SCAN_eV": 0.47, "reference_sites_in_r²SCAN": [{"is_this_atom's": true, "share": 0.75, "neighbours": "3 Si at 1.73 to 1.74 Å", "Bader_charge_e": -2.31, "shift_from_the_mean_eV": 0.1}, {"share": 0.25, "neighbours": "3 Si at 1.73 Å", "Bader_charge_e": -2.31, "shift_from_the_mean_eV": -0.3}]}], "structure_in_r²SCAN": {"shape": "One Se lies 0.65 Å from a 3-fold site of N, with 3 Si at 2.19 to 2.31 Å and 2 N at 2.71 Å. Of the host's other atoms, these have drawn together: N–Si from 3.11 to 2.13 Å. The site of N that holds Se is of kind 1 of 2, which has 3 Si at 1.73 to 1.74 Å in the perfect crystal.", "largest_force_eV_per_Å": 0.02, "triplet_above_the_closed_shell_at_this_structure_and_k_point_eV": 5.02, "nearest_and_most_shifted_atoms": {"columns": "atom, x, y and z (Å from the defect's middle), Bader charge (e), and initial-state shift (eV; N 1s and Si 2p) from its own site in the perfect crystal, or for one of the defect's own atoms from its reference", "rows": ["Se1 0.000 0.000 0.000 -1.35 –", "Si2 -0.630 1.296 -1.651 +2.96 +0.55", "Si3 -0.630 1.297 1.652 +2.96 +0.55", "Si4 -0.444 -2.267 -0.002 +3.01 +1.07", "N5 0.388 -2.197 1.532 -2.29 +0.51", "N6 0.388 -2.197 -1.536 -2.29 +0.51", "N7 0.736 2.334 1.508 -2.31 +0.41", "N8 0.736 2.334 -1.509 -2.31 +0.41", "N9 -0.582 0.209 -2.981 -2.31 +0.61", "N10 -0.581 0.211 2.983 -2.31 +0.61", "N11 -2.127 -2.309 -0.006 -2.31 +0.61", "Si12 1.536 2.744 0.000 +3.08 +0.63", "Si13 -0.431 -1.539 2.923 +3.08 +0.60", "Si14 -0.434 -1.542 -2.926 +3.08 +0.60", "N15 -2.037 2.233 -1.468 -2.31 +0.69", "N16 -2.038 2.233 1.470 -2.31 +0.69", "N17 -0.592 -4.389 -0.004 -2.32 +1.60", "Si18 -2.355 -4.003 -0.009 +3.08 +0.62", "Si19 0.221 -5.025 1.480 +3.08 +0.69", "Si20 0.220 -5.024 -1.488 +3.08 +0.69"]}, "primitive_cell_Å": ["0.0000 0.0000 -2.9061", "3.8027 -6.5865 0.0000", "-7.6055 0.0000 0.0000"], "supercell_matrix": [[0, 2, 1], [0, 1, -1], [-4, -1, 0]], "nearest_image_Å": 13.2}, "run_times": ["r²SCAN relaxation in VASP, with core levels and a triplet's single point (168 atoms): 921 s on 16 vCPUs (Intel Xeon).", "r²SCAN relaxation of the perfect cell in VASP, with core levels and Bader charges (168 atoms): 447 s on 16 vCPUs (AMD EPYC).", "r²SCAN single point in VASP, and its Bader charges in critic2, 2 runs (168 atoms): 255 to 265 s each on 16 vCPUs (AMD EPYC).", "r²SCAN single points without a core hole and with each, in VASP, from a semilocal warm-up, 3 runs (168 atoms): 382 to 914 s each on 16 vCPUs (AMD EPYC).", "HSE06 single point without a core hole, in VASP, from a semilocal warm-up, 2 runs (168 atoms): 684 to 985 s each on 16 vCPUs (AMD EPYC, Intel Xeon).", "HSE06 single point with a core hole, in VASP, from a semilocal warm-up, 5 runs (168 atoms): 623 to 873 s each on 16 vCPUs (AMD EPYC, Intel Xeon).", "PBEsol single points without a core hole and with each, in VASP, from a semilocal warm-up, 3 runs (168 atoms): 148 to 390 s each on 16 vCPUs (AMD EPYC, Intel Xeon).", "PBEsol single point without a core hole, in VASP, from a semilocal warm-up (168 atoms): 168 s on 16 vCPUs (AMD EPYC)."]}